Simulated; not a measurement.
{"formula": "Cs2KAg2F7", "space_group": "I4/mmm", "property": "band gap", "method": {"name": "HSE06, without phonons or spin–orbit coupling", "program": "dft", "known_error": "In our tests HSE06 closed several narrow gaps, of up to 0.3 eV, and an optical one of 0.75 eV. A zero can also be false where the real crystal has a lower symmetry."}, "notes": ["The calculation keeps the crystal's symmetry, so it could miss a gap that needs orbitals or charges to order, or atoms to pair."], "caution": "The crystal's structure or ground state is in some doubt; see the notes after the results.", "values": {"band_gap_eV": 0.0}, "structure": {"cell": {"a": 4.4, "c": 22.989}, "sites": [["Cs", "4e", 0, 0, 0.182], ["K", "2a", 0, 0, 0], ["Ag", "4e", 0, 0, 0.4081], ["F", "2b", 0, 0, 0.5], ["F", "4e", 0, 0, 0.3127], ["F", "8g", 0, 0.5, 0.087]], "relaxed_in": "r²SCAN", "starting_structure": "a calculated one from the Alexandria database"}, "ground_state": {"method": "r²SCAN", "program": "dft", "energy_above_hull_meV_per_atom": 26, "band_gap_eV": 0.0, "magnetic_order": "none"}, "notes_on_the_results": {"notes": ["The remaining notes are on the crystal's structure and ground state.", "By the formula's charges, there are holes on its Ag or its anions, which r²SCAN may spread too far. So the real crystal may have moments or a gap, as most other salts with such holes do in our calculations."]}, "run_times": {"this_property": ["HSE06 single point with band energies (12 atoms, 72 k-points, bands at 2 k-points): 36 s on 16 vCPUs (Intel Xeon).", "HSE06 single point (12 atoms, 72 k-points): 37 s on 16 vCPUs (Intel Xeon).", "Together these used 19 vCPU-minutes."]}}